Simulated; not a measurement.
{"formula": "Sr2Rh4Sn3Bi", "space_group": "P-4m2", "property": "electric field gradients and quadrupole couplings", "method": {"name": "r²SCAN", "program": "dft", "known_error": "In our tests on 74 crystals, 83 quadrupole couplings of various elements lay typically 10% from the measured ones, and within 25% four times in five, though small ones can be far off."}, "notes": ["The gradients are for atoms at rest. Vzz is the tensor's principal value of largest size. A coupling is the size of eQVzz/h, for the isotope's tabulated quadrupole moment Q (Stone, IAEA, INDC(NDS)-0833, 2021, and for Bi arXiv:2503.19488). A site's number counts its element's sites in the structure's order. The gradients are calculated with harder PAW data than usual, which can change the gradients at elements other than Bi by about a tenth.", "Spin–orbit coupling is left out, which can move the gradients at and beside Sn and Bi. In our tests it moved some heavy elements' by next to nothing, and Bi's in Bi₂Se₃ by over half."], "caution": "Some of these results are doubtful; see the notes after them.", "values": {"sites": {"Sr": {"Vzz_1e21_V_per_m2": 1.51, "asymmetry": 0.78, "isotope": "87Sr", "quadrupole_coupling_size_MHz": 11.2, "highest_NQR_line_MHz": 1.76}, "Rh1": {"Vzz_1e21_V_per_m2": 1.17, "asymmetry": 0.0}, "Rh2": {"Vzz_1e21_V_per_m2": 1.46, "asymmetry": 0.0}, "Rh3": {"Vzz_1e21_V_per_m2": -3.63, "asymmetry": 0.76}, "Sn1": {"Vzz_1e21_V_per_m2": -12.5, "asymmetry": 0.0}, "Sn2": {"Vzz_1e21_V_per_m2": -8.61, "asymmetry": 0.07}, "Bi": {"Vzz_1e21_V_per_m2": -35.7, "asymmetry": 0.0, "Vzz_axis": "along c", "isotope": "209Bi", "quadrupole_coupling_size_MHz": 364, "highest_NQR_line_MHz": 60.7}}}, "structure": {"cell": {"a": 4.605, "c": 10.695}, "sites": [["Sr", "2g", 0, 0.5, 0.2425], ["Rh", "1a", 0, 0, 0], ["Rh", "1b", 0.5, 0.5, 0], ["Rh", "2g", 0, 0.5, 0.6323], ["Sn", "1c", 0.5, 0.5, 0.5], ["Sn", "2g", 0, 0.5, 0.8777], ["Bi", "1d", 0, 0, 0.5]], "relaxed_in": "r²SCAN", "starting_structure": "a calculated one from the Alexandria database"}, "ground_state": {"method": "r²SCAN", "program": "dft", "energy_above_hull_meV_per_atom": 52, "magnetic_order": "none"}, "notes_on_the_results": {"notes": ["By Löwdin's projections, Bi's p orbital along the axis of Vzz holds 1.19 electrons, and the two across it 1.00 each on average. These counts move charge from anions to cations, so they compare only between sites with like neighbours, and to about 0.03 electron. In our tests an imbalance of under 0.2 electron followed the gradient poorly.", "At Sr, Rh1, Rh2, Rh3, Sn1 and Sn2, a coarser mesh of k-points may change the gradient by up to a quarter, or by 0.04 × 10²¹ V/m² where it is small."]}, "run_times": {"this_property": ["r²SCAN single point with electric field gradients (10 atoms, 1,690 k-points, 800 eV cutoff): 88 s on 16 vCPUs (AMD EPYC).", "r²SCAN single point with electric field gradients (10 atoms, 784 k-points, 800 eV cutoff): 2.3 min on 4 vCPUs (AMD EPYC).", "r²SCAN single point (10 atoms, 384 k-points): 46 s on 4 vCPUs (AMD EPYC).", "Together these used 36 vCPU-minutes."]}}